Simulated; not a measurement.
{"formula": "Ag4AuZn10", "space_group": "C2/m", "property": "optical response and colour of a metal", "method": {"name": "r²SCAN", "program": "dft", "known_error": "In our tests on 21 metals, its reflectance near 633 nm missed the measured one by 4 percentage points in the median, but by 19 to 28 in copper, TiN and AuAl₂, and in an earlier test by 38 in VN."}, "notes": ["The spectrum is that of independent particles, without local fields or spin–orbit coupling. The free electrons' damping isn't calculated, but taken as 0.1 eV. The transitions between bands are smeared by 0.1 eV, and their lifetimes, which would smooth peaks and dips, are left out.", "A reflectance is a flat surface's at normal incidence, and the colour is that of its mirror reflection in daylight. They and ε are means over polarisations. The film is free-standing and has that mean ε, and the sunlight is AM1.5G. The sphere is far smaller than the wavelength, and a value for a range is a mean over photon energy.", "r²SCAN puts the filled d bands of Ag too high, so any transitions from them begin too low, in a true metal by some tenths of an eV.", "The lowest plasmon is taken as the first energy at which ε₁ rises through zero with an ε₂ under 2, or under 5 if that zero is sharp. The strongest peak of energy loss can lie far higher. Over 8 eV ε₁ often grazes zero, so the plasmon can be many eV wide, and another zero could have counted. Its energy hasn't been tested against measurement."], "structure": {"cell": {"a": 9.812, "b": 7.488, "c": 7.374, "beta": 116.45}, "sites": [["Ag", "4i", 0.2027, 0, 0.7978], ["Ag", "4i", 0.4032, 0, 0.6048], ["Au", "2a", 0, 0, 0], ["Zn", "4h", 0, 0.1934, 0.5], ["Zn", "8j", 0.1008, 0.3043, 0.901], ["Zn", "8j", 0.2005, 0.1894, 0.3017]], "relaxed_in": "r²SCAN", "starting_structure": "a calculated one from the Alexandria database"}, "values": {"unscreened_plasma_energy_of_free_electrons_eV": 7.93, "least_unscreened_plasma_energy_over_polarisations_eV": 7.6, "polarisation_of_plasmon_and_onset": "none, as they are those of the mean ε", "lowest_plasmon_eV": 9.64, "interband_onset_eV": null, "reflectance_percent": {"450 nm": 70, "550 nm": 71, "633 nm": 82, "650 nm": 84}, "permittivity_at_633_nm": {"ε1": -21, "ε2": 9.8}, "interband_ε2": {"0.5 eV": 53, "0.75 eV": 28, "1 eV": 32, "1.25 eV": 32, "1.5 eV": 23, "2 eV": 8.8, "3 eV": 10, "5 eV": 3.1}, "plasmonic_quality_−ε1/ε2_at_633_nm": 2.1, "colour_CIELAB": {"L*": 89, "a*": 5, "b*": 3, "C*": 6}, "sunlight_absorbed_by_an_opaque_piece_percent": 18, "daylight_through_a_10_nm_film_percent": 30, "width_of_hyperbolic_range_eV": 0.0, "absorption_of_a_small_sphere_in_water_um2_per_um3": {"400 to 700 nm": 14, "700 to 1350 nm": 1.6}, "mean_interband_ε2_from_800_to_2500_nm": 31}, "ground_state": {"method": "r²SCAN", "program": "dft", "energy_above_hull_meV_per_atom": 84, "magnetic_order": "none"}, "notes_on_the_results": {"notes": ["The free electrons' plasma energy is 7.93 eV (8.3 at 39° from c, 7.9 along b and 7.6 at 13° from a). With the transitions between bands, the lowest plasmon lies at 9.64 eV, where the mean ε₁ rises through zero and ε₂, with the free electrons' part, is 1.5.", "Up to 8 eV, the mean ε₂ of the transitions between bands has a local peak of 11 at 2.6 eV. It is already over 1 at 0.3 eV, the lowest energy that is looked at, so no onset is given. A clear window, in which it stays under 1 just above the plasmon, is looked for only where the plasmon lies under 5 eV.", "At 633 nm, depending on the polarisation, the reflectance runs from 79 to 89%, a contrast of 9 points by the unrounded values.", "The absorption of a small sphere of it in water has no strong, clear peak between 0.5 and 5 eV, but rises to 171 μm² per μm³ by 5 eV. The sphere's plasmon needs ε₁ near −3.5 and a small ε₂."]}, "run_times": {"this_property": ["r²SCAN single point with independent-particle optics (15 atoms, 245 k-points, 183 bands, k·p interpolation between the k-points): 2.4 min on 16 vCPUs (Intel Xeon)."]}}